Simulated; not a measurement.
{"formula": "SrLaSi3", "space_group": "Cmcm", "property": "relaxed structure and formation energy", "method": {"name": "r²SCAN", "program": "dft", "known_error": "On alloys and other crystals with few anions or none in our tests, it missed measured formation enthalpies by 0.05 eV per atom and volumes by 1.5% on average. Its competing phases and elements may have used any of our builds. Put on one zero, their energies agreed within 0.13 meV per atom in nine of ten, but about one magnetic run in fifty ended in another state."}, "notes": ["A learned potential took the relaxation's first steps, and DFT finished it. No distortion of lower symmetry was looked for, except any that an order of spins or orbitals brings, so the crystal may be unstable against one.", "The hull is built from a list of measured and predicted phases of these elements, in the same method. Most of those were relaxed by a learned potential and then loosely by DFT, which in a few left the potential's cell as it was.", "The states at the Fermi level are averaged over about 0.1 eV.", "A label such as Si1 counts that element's sites, in the structure's order.", "The formation energy is relative to fcc Sr (ferromagnetic in r²SCAN, unlike the real metal; the moments lower that metal by about 8 meV per Sr atom), double hcp La and diamond Si.", "Our list of phases has no other structure of this formula, so none was compared."], "values": {"formation_energy_eV_per_atom": -0.617, "energy_above_hull_meV_per_atom": 25, "cohesive_energy_eV_per_atom": 4.56, "band_gap_eV": 0.0, "states_at_fermi_level_per_eV_per_atom": 0.46, "unenhanced_sommerfeld_coefficient_mJ_per_K2_per_mol_of_atoms": 1.09, "density_g_per_cm3": 4.33, "volume_Å3_per_atom": 23.84, "magnetic_order": "none", "dimensions_of_bonding": 3, "is_polar": false, "nearest_neighbours_Å": {"Si–Si": 2.32, "Sr–Si": 3.19, "La–Si": 3.27}, "neighbours": {"Sr": "7 Si (6 at 3.19 and 1 at 3.38 Å), 2 La at 3.96 Å and 6 Sr (4 at 3.96 and 2 at 4.04 Å)", "La": "12 Si at 3.27 to 3.42 Å, 2 Sr at 3.96 Å and 4 La (2 at 4.03 and 2 at 4.04 Å)", "Si1": "2 Si at 2.42 Å (113° apart), 5 Sr (4 at 3.19 and 1 at 3.38 Å) and 2 La at 3.42 Å", "Si2": "3 Si (2 at 2.32 and 1 at 2.36 Å) and 6 La (2 at 3.27 and 4 at 3.28 Å)", "Si3": "3 Si (1 at 2.36 and 2 at 2.42 Å), 2 Sr at 3.19 Å and 4 La at 3.29 Å"}, "lowest_mixture_of_other_formulas": [{"formula": "LaSi2", "space_group": "I4_1/amd", "share_of_atoms": 0.6, "formation_energy_eV_per_atom": -0.705, "structure_is_from": "the Materials Project"}, {"formula": "SrSi", "space_group": "Cmcm", "share_of_atoms": 0.4, "formation_energy_eV_per_atom": -0.547, "structure_is_from": "the Materials Project"}], "energy_above_that_mixture_meV_per_atom": 25}, "structure": {"cell": {"a": 4.61, "b": 25.581, "c": 4.042}, "sites": [["Sr", "4c", 0, 0.2011, 0.25], ["La", "4c", 0, 0.9319, 0.25], ["Si", "4c", 0, 0.3333, 0.25], ["Si", "4c", 0, 0.5224, 0.25], ["Si", "4c", 0, 0.6149, 0.25]], "relaxed_in": "r²SCAN", "before_relaxation": {"source": "a calculated one from the Alexandria database", "space_group": "Cmcm", "cell": {"a": 4.57, "b": 25.654, "c": 4.056}, "sites": [["Sr", "4c", 0, 0.2014, 0.25], ["La", "4c", 0, 0.9319, 0.25], ["Si", "4c", 0, 0.3337, 0.25], ["Si", "4c", 0, 0.5226, 0.25], ["Si", "4c", 0, 0.6148, 0.25]]}}, "notes_on_the_results": {"notes": ["The relaxed crystal is itself among the listed phases, one from Alexandria.", "No moments survive from a start with parallel spins."]}, "run_times": {"relaxation_and_ground_state": ["The learned potential PET-MAD, first guess at the structure, which DFT may not use (10 atoms): 12 s on 4 vCPUs (AMD EPYC).", "r²SCAN single point, 4 runs (10 atoms): from 12 s (140 k-points, light settings) to 22 s (384 k-points) on 4 vCPUs (AMD EPYC), summing to 66 s.", "r²SCAN relaxation, 2 runs (10 atoms): 11 s (168 k-points, 6 steps) and 16 s (384 k-points, 5 steps) on 16 vCPUs (AMD EPYC).", "r²SCAN single point with band energies (10 atoms, 196 k-points, bands at 177 k-points): 10 s on 16 vCPUs (AMD EPYC).", "Together these used 15 vCPU-minutes."]}}